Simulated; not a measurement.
{"formula": "LaNi5", "space_group": "Pmma", "property": "a calculation that gave no result", "of": "the elastic constants, and the bulk, shear and Young's moduli, in a hybrid", "method": {"name": "small strains in a hybrid, starting from the crystal as relaxed in r²SCAN0", "program": "dft", "in_general": "The crystal is strained slightly along each independent direction, in the hybrid that relaxed it and its own magnetic order. Each cell's atoms are relaxed on a coarse k-mesh, and r²SCAN's change of stress on a fine one corrects for that, except in a magnetic or correlated insulator, or where a strain nearly closes r²SCAN's gap. The moduli are Hill's means at 0 K. The DFT code relaxes the crystal and each strained cell's atoms, and gives the stresses. Our own scripts combine them and fit the constants."}, "notes": ["Its times may leave out other runs that it had begun."], "structure": {"cell": {"a": 4.891, "b": 4.168, "c": 8.677}, "sites": [["La", "2e", 0.25, 0, 0.2349], ["Ni", "2b", 0, 0.5, 0], ["Ni", "2d", 0, 0.5, 0.5], ["Ni", "2e", 0.25, 0, 0.5676], ["Ni", "2e", 0.25, 0, 0.9139], ["Ni", "2f", 0.25, 0.5, 0.755]], "relaxed_in": "r²SCAN0", "starting_structure": "a measured one from the Crystallography Open Database"}, "notes_on_the_results": {"notes": ["The electrons did not reach self-consistency."]}, "run_times": {"this_calculation": ["r²SCAN relaxation in a fixed cell for the elastic constants, with its SCF unconverged, 22 runs (12 atoms, 1,176 k-points, spin-polarised): 5.2 to 31 min each on 16 vCPUs, summing to 4.4 h.", "r²SCAN relaxation in a fixed cell for the elastic constants (12 atoms, 1,176 k-points, spin-polarised, 5 steps): 11 min on 16 vCPUs (AMD EPYC).", "Together these used 74 vCPU-hours."]}}